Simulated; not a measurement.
{"formula": "RbBaPS4", "space_group": "Pnma", "property": "lattice thermal conductivity", "of": {"temperature_K": 300}, "method": {"name": "the phonons' Boltzmann equation with three-phonon, four-phonon and isotope scattering, and wave-like tunnelling between branches, on forces from r²SCAN+rVV10", "program": "The DFT code, phono3py 4.13 and FourPhonon 1.3, with our own scripts for the force constants", "known_error": "In our test of r²SCAN near 300 K on 7 crystals with such strongly damped phonons, it was typically a factor of 1.4 from the measured value, and mostly too low."}, "notes": ["The crystal is taken as perfectly ordered, and any mixing of its elements on one kind of site, as in a solid solution, would usually lower the conductivity, and greatly if their masses differ widely.", "The conductivity is a mean over directions, for the perfect lattice as it is at 0 K, whether or not that survives to this temperature.", "The force constants were fitted to the forces in 50 randomly displaced supercells, with Born charges found by perturbation theory with r²SCAN.", "The strongest bonds set the cubic forces' share, which says little of a loosely held atom.", "The carriers' medians are weighted by the heat that each mode carries, and that of the free path needn't be the product of the other two. These medians follow whichever modes still carry the heat, so more scattering can raise them.", "Branches are counted from the lowest at each wavevector.", "The phonons' mesh has 225 wavevectors, and a listed mode's share of the heat is that of all its equivalent wavevectors together. The modes nearest Γ also stand for the longer waves that the mesh misses, so their shares, and those of the lowest frequencies, depend on the mesh. The four-phonon rates are sampled at random, so the lifetime and share of a mode that is scattered mostly that way can be far off.", "Tunnelling between branches is in the conductivity, and is left out of the shares of the heat and of the medians.", "An element's sites are numbered in the order in which the structure lists them.", "Wavevectors q are in the reciprocal axes of the conventional cell.", "The remaining notes are on the crystal's structure and ground state.", "The gap in r²SCAN+rVV10 is typically 20 to 30% too narrow, by our tests."], "caution": "Some of these results are doubtful; see the notes after them.", "values": {"conductivity_W_per_m_K": 0.43, "conductivity_by_axis_W_per_m_K": {"a": 0.37, "b": 0.52, "c": 0.4}, "isotopically_pure_conductivity_W_per_m_K": 0.43, "conductivity_in_100_nm_grains_W_per_m_K": 0.4, "conductivity_by_axis_within_one_100_nm_grain_W_per_m_K": {"a": 0.33, "b": 0.5, "c": 0.36}, "frequency_below_which_heat_is_carried_in_100_nm_grains_cm-1": {"50%": 31, "90%": 220}, "percent_of_heat_by_the_lowest_three_branches_in_100_nm_grains": 52, "lattice_thermal_diffusivity_mm2_per_s": 0.32, "isochoric_heat_capacity_MJ_per_m3_K": 1.34, "heat_carriers": {"median_free_path_nm": 4.8, "median_speed_km_per_s": 1.6, "median_lifetime_ps": 3.1, "percent_of_heat_capacity_that_carries_half_the_heat": 0.82}, "frequency_below_which_heat_is_carried_cm-1": {"50%": 28, "90%": 156}, "percent_of_heat_by_frequency_cm-1": {"0 to 50": 67, "50 to 100": 19, "100 to 150": 4, "150 to 200": 1, "200 to 250": 1, "250 to 300": 5, "over 300": 4}, "percent_of_heat_by_branch": {"1": 23, "2": 18, "3": 15, "4": 1, "5": 1, "6": 2, "7 to 84": 40}, "modes_that_carry_the_most_heat": [{"branch": 3, "at": "q = (0, 0, 1/5)", "equivalent_wavevectors": 2, "frequency_cm-1": 22, "speed_km_per_s": 3.2, "lifetime_ps": 12, "percent_of_heat": 4.7}, {"branch": 3, "at": "q = (1/5, 0, 0)", "equivalent_wavevectors": 2, "frequency_cm-1": 18, "speed_km_per_s": 3.0, "lifetime_ps": 12, "percent_of_heat": 3.4}, {"branch": 2, "at": "q = (1/5, 0, 0)", "equivalent_wavevectors": 2, "frequency_cm-1": 12, "speed_km_per_s": 2.0, "lifetime_ps": 27, "percent_of_heat": 3.4}, {"branch": 1, "at": "q = (0, 0, 1/5)", "equivalent_wavevectors": 2, "frequency_cm-1": 14, "speed_km_per_s": 2.1, "lifetime_ps": 17, "percent_of_heat": 2.8}, {"branch": 1, "at": "q = (1/5, 0, 1/5)", "equivalent_wavevectors": 4, "frequency_cm-1": 12, "speed_km_per_s": 1.5, "lifetime_ps": 20, "percent_of_heat": 2.6}, {"branch": 2, "at": "q = (1/5, 1/9, 0)", "equivalent_wavevectors": 4, "frequency_cm-1": 18, "speed_km_per_s": 2.2, "lifetime_ps": 9.6, "percent_of_heat": 2.6}, {"branch": 2, "at": "q = (0, 1/9, 1/5)", "equivalent_wavevectors": 4, "frequency_cm-1": 19, "speed_km_per_s": 2.1, "lifetime_ps": 8.7, "percent_of_heat": 2.2}, {"branch": 1, "at": "q = (1/5, 1/9, 1/5)", "equivalent_wavevectors": 8, "frequency_cm-1": 15, "speed_km_per_s": 1.6, "lifetime_ps": 8.3, "percent_of_heat": 2.1}], "heat_capacity_weighted_anharmonic_linewidth_percent_of_frequency": 7.9, "that_linewidth_without_four_phonon_scattering_percent": 4.7, "cubic_forces_at_classical_thermal_displacements_percent_of_harmonic": 19, "four_phonon_percent_of_heat_carrying_phonons_scattering": 26, "tunnelling_percent_of_conductivity": 37}, "structure": {"cell": {"a": 11.433, "b": 6.711, "c": 10.051}, "sites": [["Rb", "4c", 0.0853, 0.25, 0.1558], ["Ba", "4c", 0.1496, 0.25, 0.6041], ["P", "4c", 0.3153, 0.25, 0.892], ["S", "4c", 0.4095, 0.25, 0.0658], ["S", "4c", 0.4202, 0.25, 0.7266], ["S", "8d", 0.213, 0.0018, 0.8831]], "relaxed_in": "r²SCAN+rVV10", "starting_structure": "a calculated one from the Materials Project"}, "ground_state": {"method": "r²SCAN+rVV10", "program": "dft", "energy_above_hull_meV_per_atom": 0, "magnetic_order": "none"}, "notes_on_the_results": {"notes": ["The conductivity would be 35% higher without four-phonon scattering, and 1% lower in the relaxation-time approximation.", "Our own correction for the longest sound waves, which phono3py's mesh samples poorly, gives 10% of the conductivity.", "The grains' walls are taken to scatter every phonon. The conductivity in grains includes 0.16 W/(m K) of tunnelling, which was calculated again with the walls' scattering added to the modes' widths. The values by axis within one grain include tunnelling.", "Tunnelling isn't calculated again for the mean values without four-phonon scattering and with one isotope of each element, but is held at 0.16 W/(m K).", "By the fitted force constants, the lowest optical mode at Γ is 33 cm⁻¹, with 52% of its kinetic energy on Rb and 45% on S (25% on S3 and 21% on S2); and the lowest mode of the waves that double the cell, at q = (1/2, 0, 0), is 21 cm⁻¹, moving the atoms mostly along b, with 34% of its kinetic energy on Ba, 33% on S (16% on S3 and 11% on S2) and 27% on Rb. Under 40 cm⁻¹ the fit can be off by tens of cm⁻¹, and can hide a weak instability. A mode can be low because its atoms are heavy, so these shares needn't show which atom is held most loosely.", "At 300 K its phonons are strongly damped. Heat then also shifts their frequencies, which is left out, and can change the value by a third or more.", "A separate calculation of its harmonic spectrum, by frozen waves, found no imaginary mode at its own wavevectors."]}, "run_times": {"this_property": ["Drawing of randomly displaced supercells: 2 s on 4 vCPUs (AMD EPYC).", "r²SCAN+rVV10 single point, 54 runs: from 13 s (84 atoms, 4 k-points) to 71 s (140 atoms, 2×2×2 k-mesh) on 16 vCPUs (AMD EPYC), summing to 22 min.", "r²SCAN DFPT permittivity and Born charges with their ground state (28 atoms, 24 k-points, further k-points of its own for the field's response): 83 s on 16 vCPUs (AMD EPYC).", "phono3py and FourPhonon, phonon Boltzmann transport with three-phonon scattering and randomly sampled four-phonon processes, after a fit of force constants to given forces (28 atoms, 225 three-phonon q-points): 7.3 min on 16 vCPUs (Intel Xeon).", "Together these used 8.1 vCPU-hours."]}}